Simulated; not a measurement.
{"formula": "Mg2SbO2(AsO4)", "space_group": "Cmcm", "property": "relaxed structure and formation energy", "method": {"name": "r²SCAN", "program": "dft", "known_error": "On oxides and halides in our tests, it missed measured formation enthalpies by 0.07 eV per atom and volumes by 1% on average. Its competing phases and elements may have used any of our builds. Put on one zero, their energies agreed within 0.13 meV per atom in nine of ten, but about one magnetic run in fifty ended in another state."}, "notes": ["The values with spin–orbit coupling rest on a further run, with no atom moved. All the others leave it out.", "The hull is built from a list of measured and predicted phases of these elements, in the same method. Most of those were relaxed by a learned potential and then loosely by DFT, which in a few left the potential's cell as it was.", "A label such as O1 counts that element's sites, in the structure's order.", "Our list of phases has no other structure of this formula, so none was compared.", "The gap in r²SCAN is typically 20 to 30% too narrow, by our tests."], "caution": "Some of these results are doubtful; see the notes after them.", "structure": {"cell": {"a": 7.891, "b": 12.325, "c": 5.33}, "sites": [["Mg", "8g", 0.1937, 0.0949, 0.25], ["Sb", "4c", 0, 0.4168, 0.25], ["As", "4c", 0, 0.8005, 0.25], ["O", "8e", 0.3378, 0, 0], ["O", "8f", 0, 0.1158, 0.0033], ["O", "8g", 0.1758, 0.7269, 0.25]], "relaxed_in": "r²SCAN", "before_relaxation": {"source": "a calculated one from the Open Quantum Materials Database", "space_group": "Cmcm", "cell": {"a": 7.869, "b": 12.173, "c": 5.337}, "sites": [["Mg", "8g", 0.1933, 0.0925, 0.25], ["Sb", "4c", 0, 0.4133, 0.25], ["As", "4c", 0, 0.8011, 0.25], ["O", "8e", 0.337, 0, 0], ["O", "8f", 0, 0.1127, 0.0053], ["O", "8g", 0.1814, 0.728, 0.25]]}}, "values": {"formation_energy_eV_per_atom": -2.086, "energy_above_hull_meV_per_atom": 36, "cohesive_energy_eV_per_atom": 4.67, "band_gap_eV": 3.64, "gap_is_direct": true, "least_direct_gap_eV": 3.64, "density_g_per_cm3": 4.37, "volume_Å3_per_atom": 12.96, "magnetic_order": "none", "formation_energy_with_spin_orbit_eV_per_atom": -2.082, "band_gap_with_spin_orbit_eV": 3.61, "least_direct_gap_with_spin_orbit_eV": 3.61, "dimensions_of_bonding": 3, "is_polar": false, "nearest_neighbours_Å": {"As–O": 1.66, "Mg–O": 1.92, "Sb–O": 2.11}, "neighbours": {"Mg": "5 O (1 at 1.92, 2 at 2.03 and 2 at 2.11 Å) [MgO₅ square pyramid]", "Sb": "4 O at 2.11 Å [SbO₄, all to one side, with angles of 75, 78 and 122°]", "As": "4 O (2 at 1.66 and 2 at 1.70 Å) [AsO₄ tetrahedron, angles 105 to 114°]", "O1": "2 Mg at 2.11 Å and 2 Sb at 2.11 Å", "O2": "1 As at 1.70 Å and 2 Mg at 2.03 Å", "O3": "1 As at 1.66 Å and 1 Mg at 1.92 Å"}, "shortest_distances_of_other_pairs_Å": {"Mg–Mg": 3.06, "Mg–Sb": 3.26, "Sb–Sb": 3.36}, "lowest_mixture_of_other_formulas": [{"formula": "Mg2As2O5", "space_group": "P-1", "share_of_atoms": 0.327, "formation_energy_eV_per_atom": -2.091, "structure_is_by_analogy": true}, {"formula": "MgSb2O6", "space_group": "P4_2/mnm", "share_of_atoms": 0.327, "formation_energy_eV_per_atom": -1.954, "structure_is_from": "the Materials Project"}, {"formula": "Mg17O4(AsO6)2(AsO4)4", "space_group": "P2_1/c", "share_of_atoms": 0.25, "formation_energy_eV_per_atom": -2.463, "structure_is_from": "the Materials Project"}, {"formula": "MgSb2O4", "space_group": "P4_2/mbc", "share_of_atoms": 0.096, "formation_energy_eV_per_atom": -1.911, "structure_is_from": "the Materials Project"}], "energy_above_that_mixture_meV_per_atom": 36}, "notes_on_the_results": {"notes": ["A learned potential took the relaxation's first steps, and DFT finished it. Its relaxation looked for no distortion of lower symmetry, except any that an order of spins or orbitals brings. A separate calculation of its harmonic phonons, in the same method, gave an imaginary mode. That may mean that the crystal would distort at 0 K. These values are for the structure as given.", "Through its 5 O, Mg shares edges with 1 Mg and 1 Sb, and corners with 2 Mg (Mg–O–Mg 115°), 2 Sb and 3 As. Through its 4 O, Sb shares edges with 2 Mg and 2 Sb, and corners with 4 Mg. Through its 4 O, As shares corners with 6 Mg.", "The formation energy is relative to hcp Mg, rhombohedral Sb, black As (not its usual form) and O₂ molecules.", "No moments survive from a start with parallel spins.", "The band gap is direct, at a point near k = (0.5, 0, 0). Here k is in the reciprocal axes of the conventional cell."]}, "run_times": {"relaxation_and_ground_state": ["The learned potential PET-MAD, first guess at the structure, which DFT may not use (20 atoms): 12 s on 4 vCPUs (AMD EPYC).", "r²SCAN single point, 3 runs (20 atoms): from 7 s (24 k-points) to 17 s (175 k-points) on 4 vCPUs (AMD EPYC), summing to 40 s.", "r²SCAN relaxation (20 atoms, 48 k-points, 5 steps): 8 s on 16 vCPUs (AMD EPYC).", "r²SCAN single point with band energies (20 atoms, 48 k-points, bands at 46 k-points): 9 s on 16 vCPUs (AMD EPYC).", "r²SCAN single point with band energies (20 atoms, 48 k-points, bands at 9 k-points): 12 s on 4 vCPUs (AMD EPYC).", "r²SCAN+SOC single point with band energies (20 atoms, 24 k-points, bands at 12 k-points): 14 s on 16 vCPUs (AMD EPYC).", "Together these used 13 vCPU-minutes."]}}